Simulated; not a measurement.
{"material": "amorphous H₃₈Si₃₄N₂₈ at 1.779 g/cm³", "family": "covalent amorphous films", "design": {"base": "Si", "second": "H", "second_percent": 38, "third": "N", "third_percent": 28, "fourth": null, "fourth_percent": 0, "packing": 73}, "nominal_atomic_percent": {"H": 38.0, "N": 28.0, "Si": 34.0}, "method": "One cell of this glass, which learned potentials quenched from the melt and DFT then relaxed. One cell's values scatter about the glass's. Springs hindered gas molecules from forming while it was hot, and where there is Si they also hinder any O from bonding to C or H. The density is an input. So fast a quench leaves far more dangling bonds than a real film has, and the composition may really crystallise or unmix. VASP then calculated the cells in r²SCAN+rVV10 at one k-point, without spin. A learned potential proposes how the ions follow a strain or a field, and directions in which it slides are pinned. That can leave one cell's modulus a fifth too high. The moduli are Voigt's averages, an upper bound. Neighbours are counted within 0.4 Å of the sum of their covalent radii but not across four-membered rings, and their means are over the atoms other than hydrogen. The mean bond length averages each kind of bond's median, and leaves out bonds to hydrogen. The formation energy is from the elements' crystals and molecules, with no correction. The electrons' responses are plain r²SCAN's. The spectrum is of independent electrons on a finer mesh, with the empty bands raised by HSE06's shift. The index is at 633 nm, from ε∞ in a finite field, with that spectrum's dispersion.", "check_against_measurements": {"summary": "Against measurements on deposited films, at their measured densities, this method's mean error, and its root-mean-square error in a change, were: Young's modulus 15% high and 31% (9 cases, and 4 with no value); index 31% high and 76% (10 cases, and 7 with no value); dielectric constant κ 4% low and 23% (13 cases, and 1 with no value). Over amorphous materials of all sorts, they were 1% high and 2% for 50 bond lengths, and 1% high and 13% for 53 coordination numbers. The index did no better than predicting no change. No formation energy or thermal conductivity was compared.", "properties": {"Young's modulus": {"bar": "missed, with an error in a change of 31%, against a bar of 22% and 143% for predicting no change", "least_change_taken_as_resolved": "37%"}, "dielectric constant κ": {"bar": "missed, with an error in a change of 23%, against a bar of 15% and 40% for predicting no change", "least_change_taken_as_resolved": "27%"}, "mean bond length": {"bar": "missed, with an error in a change of 2.7% among films, against a bar of 2% and 22% for predicting no change", "least_change_taken_as_resolved": "4%"}, "mean coordination number": {"bar": "missed, with an error in a change of 13% (15% among films), against a bar of 10% and 69% for predicting no change", "least_change_taken_as_resolved": "17%"}}, "failed": {"refractive index": "an error in a change of 76%, against a bar of 3.5% and 18% for predicting no change"}}, "atoms_in_the_cell": {"H": 51, "N": 39, "Si": 46}, "density_g_per_cm3": 1.779, "youngs_modulus_gpa": 50.366, "mean_coordination": 3.518, "mean_bond_length_angstrom": 1.783, "formation_energy_ev_per_atom": -0.556, "pressure_gpa": -1.406, "static_dielectric_constant": 4.757, "refractive_index": 1.824, "bulk_modulus_gpa": 28.884, "shear_modulus_gpa": 20.823, "electronic_dielectric_constant": 3.167, "hse06_gap_between_levels_at_gamma_ev": 2.528, "failures": [], "structure_from_the_learned_potential": {"cubic_cell_side_angstrom": 12.082, "positions_angstrom": {"H": [[4.711, 6.714, 4.026], [12.014, 10.768, 0.315], [10.267, 7.017, 10.019], [1.487, 10.461, 3.12], [9.878, 4.958, 8.651], [4.867, 11.508, 6.259], [9.672, 2.175, 11.733], [0.014, 3.698, 9.934], [8.233, 9.178, 9.446], [0.443, 7.368, 9.355], [5.857, 2.188, 3.314], [11.872, 2.55, 0.26], [2.551, 5.537, 3.058], [3.155, 8.449, 5.983], [2.844, 11.987, 0.594], [5.095, 0.148, 4.006], [6.569, 2.899, 1.318], [7.991, 7.248, 5.017], [7.919, 7.039, 10.654], [1.536, 3.514, 3.912], [0.987, 1.656, 9.151], [6.853, 5.779, 3.384], [10.284, 9.649, 1.209], [0.58, 4.988, 7.391], [4.883, 5.094, 2.237], [9.714, 5.593, 3.665], [3.2, 1.243, 5.115], [3.688, 3.509, 9.827], [6.295, 9.379, 8.418], [0.862, 8.56, 11.977], [0.307, 11.928, 7.56], [7.584, 4.216, 10.502], [1.029, 0.881, 11.524], [1.287, 8.05, 3.59], [4.985, 1.084, 1.027], [10.744, 11.399, 8.625], [3.312, 2.759, 0.014], [5.185, 10.296, 0.727], [2.532, 6.085, 8.113], [5.981, 6.271, 11.805], [1.055, 0.414, 4.329], [6.146, 10.031, 3.131], [11.912, 3.087, 7.597], [11.424, 7.562, 2.269], [2.924, 8.352, 10.056], [1.434, 2.23, 6.365], [6.306, 7.805, 6.612], [6.091, 8.122, 1.366], [11.246, 4.789, 0.888], [1.337, 3.901, 1.484], [8.813, 7.752, 1.504]], "N": [[3.9, 2.956, 6.984], [4.9, 5.583, 7.089], [5.877, 6.352, 9.188], [10.458, 5.751, 6.201], [6.299, 3.519, 8.358], [6.807, 11.269, 10.169], [7.963, 1.774, 9.629], [10.67, 8.173, 7.682], [8.85, 9.726, 8.861], [8.75, 9.626, 3.362], [7.969, 3.186, 4.33], [5.701, 2.433, 11.047], [9.436, 11.706, 10.858], [7.808, 5.702, 7.202], [3.363, 0.92, 10.29], [1.302, 10.346, 5.732], [0.905, 7.368, 6.484], [5.87, 8.694, 10.883], [9.473, 10.215, 6.097], [1.883, 9.699, 8.026], [7.199, 11.324, 5.163], [8.268, 0.398, 7.616], [10.725, 3.378, 4.678], [11.112, 10.969, 3.92], [10.958, 8.188, 4.792], [2.839, 0.297, 7.529], [4.213, 10.571, 9.321], [6.087, 1.779, 5.877], [10.405, 1.808, 9.194], [7.794, 9.924, 0.501], [11.214, 9.452, 10.274], [9.521, 0.878, 5.188], [7.55, 0.628, 0.499], [0.162, 5.746, 4.055], [5.485, 0.887, 8.398], [1.788, 10.633, 10.645], [9.143, 3.151, 6.971], [2.555, 5.138, 5.656], [5.188, 4.214, 4.739]], "Si": [[3.968, 0.139, 8.861], [11.256, 7.343, 6.327], [5.452, 2.314, 7.397], [1.833, 8.851, 6.499], [6.196, 1.735, 0.484], [5.742, 0.143, 5.334], [2.249, 0.072, 11.328], [9.186, 9.004, 7.333], [5.412, 5.501, 3.56], [10.737, 5.089, 4.615], [10.098, 10.607, 9.658], [11.942, 2.581, 8.97], [1.55, 11.214, 7.241], [7.882, 11.347, 11.584], [7.721, 7.342, 6.472], [9.347, 4.912, 7.275], [9.283, 2.61, 5.316], [10.22, 0.385, 3.563], [5.765, 9.93, 9.674], [8.62, 11.74, 6.064], [6.334, 5.213, 7.961], [7.055, 0.362, 8.92], [0.747, 11.051, 4.257], [3.969, 2.45, 10.81], [4.586, 6.98, 8.122], [6.825, 3.082, 9.944], [11.987, 3.578, 1.316], [2.8, 1.699, 6.47], [4.097, 4.475, 6.077], [6.435, 7.052, 10.634], [8.955, 9.215, 1.649], [9.059, 1.89, 8.125], [0.42, 9.836, 11.369], [10.086, 9.69, 4.534], [6.272, 2.871, 4.546], [1.722, 4.962, 4.131], [6.177, 9.247, 0.425], [2.723, 9.7, 9.513], [7.39, 10.736, 3.534], [1.649, 5.877, 6.942], [12.029, 7.432, 3.607], [8.122, 0.503, 2.25], [8.517, 2.747, 2.691], [10.86, 2.589, 3.095], [11.177, 7.967, 9.344], [9.484, 1.323, 10.566]]}}, "structure_relaxed_by_dft": {"cubic_cell_side_angstrom": 12.082, "positions_angstrom": {"H": [[4.656, 6.727, 4.141], [11.973, 10.82, 0.297], [10.269, 7.048, 10.02], [1.507, 10.417, 3.146], [9.893, 4.948, 8.668], [4.922, 11.455, 6.341], [9.707, 2.195, 11.75], [0.024, 3.751, 9.863], [8.318, 9.138, 9.469], [0.468, 7.358, 9.35], [5.728, 2.161, 3.385], [11.888, 2.686, 0.152], [2.563, 5.461, 3.108], [3.189, 8.404, 6.003], [2.673, 0.09, 0.575], [5.04, 0.108, 4.061], [5.77, 2.205, 1.582], [8.057, 7.245, 5.041], [8.074, 7.205, 10.337], [1.466, 3.473, 3.98], [1.013, 1.717, 9.05], [6.855, 5.883, 3.573], [10.328, 9.6, 1.201], [0.53, 5.014, 7.475], [4.943, 5.169, 2.305], [9.723, 5.672, 3.656], [3.205, 1.273, 5.123], [3.701, 3.604, 9.889], [6.303, 9.429, 8.397], [0.854, 8.607, 11.989], [0.329, 11.931, 7.583], [7.621, 4.235, 10.518], [0.888, 0.938, 11.324], [1.307, 8.029, 3.565], [4.991, 0.352, 0.302], [10.756, 11.436, 8.579], [3.313, 2.74, 0.05], [5.192, 10.252, 0.729], [2.526, 6.075, 8.158], [6.383, 6.307, 11.787], [1.11, 0.398, 4.35], [6.183, 10.062, 3.093], [11.857, 3.116, 7.532], [11.403, 7.552, 2.268], [2.927, 8.378, 10.144], [1.42, 2.208, 6.403], [6.327, 7.798, 6.587], [6.131, 8.079, 1.358], [11.392, 4.907, 0.919], [1.357, 3.802, 1.567], [8.798, 7.73, 1.546]], "N": [[3.895, 2.954, 7.034], [4.887, 5.581, 7.13], [5.897, 6.367, 9.193], [10.458, 5.751, 6.201], [6.309, 3.517, 8.393], [6.843, 11.28, 10.185], [7.984, 1.784, 9.638], [10.68, 8.177, 7.676], [8.86, 9.739, 8.855], [8.772, 9.657, 3.353], [7.899, 3.2, 4.353], [5.703, 2.427, 11.071], [9.476, 11.713, 10.837], [7.815, 5.708, 7.213], [3.326, 0.982, 10.257], [1.325, 10.324, 5.756], [0.917, 7.366, 6.501], [5.932, 8.692, 10.863], [9.47, 10.214, 6.096], [1.932, 9.688, 8.045], [7.217, 11.343, 5.14], [8.269, 0.413, 7.604], [10.666, 3.388, 4.614], [11.14, 10.973, 3.961], [10.981, 8.192, 4.794], [2.865, 0.278, 7.529], [4.226, 10.595, 9.385], [6.043, 1.757, 5.901], [10.42, 1.824, 9.185], [7.829, 9.898, 0.499], [11.241, 9.473, 10.233], [9.509, 0.888, 5.148], [7.588, 0.611, 0.494], [0.163, 5.747, 4.079], [5.5, 0.886, 8.434], [1.772, 10.676, 10.636], [9.144, 3.154, 6.959], [2.519, 5.112, 5.715], [5.157, 4.224, 4.789]], "Si": [[3.977, 0.155, 8.882], [11.266, 7.339, 6.321], [5.459, 2.308, 7.425], [1.869, 8.835, 6.516], [6.031, 1.401, 0.39], [5.739, 0.111, 5.367], [2.157, 0.166, 11.267], [9.194, 9.013, 7.333], [5.418, 5.548, 3.659], [10.715, 5.091, 4.598], [10.125, 10.634, 9.623], [11.939, 2.622, 8.915], [1.567, 11.199, 7.26], [7.939, 11.33, 11.593], [7.742, 7.334, 6.486], [9.361, 4.905, 7.286], [9.232, 2.622, 5.272], [10.249, 0.396, 3.527], [5.793, 9.952, 9.682], [8.628, 11.755, 6.041], [6.341, 5.206, 7.978], [7.081, 0.373, 8.932], [0.771, 11.036, 4.275], [3.968, 2.489, 10.825], [4.576, 6.964, 8.168], [6.839, 3.094, 9.995], [11.991, 3.603, 1.312], [2.803, 1.701, 6.489], [4.075, 4.473, 6.124], [6.604, 7.101, 10.557], [8.984, 9.195, 1.658], [9.068, 1.899, 8.115], [0.406, 9.874, 11.364], [10.101, 9.696, 4.528], [6.229, 2.862, 4.571], [1.698, 4.919, 4.176], [6.203, 9.219, 0.424], [2.739, 9.714, 9.557], [7.42, 10.799, 3.488], [1.623, 5.865, 6.991], [12.037, 7.423, 3.599], [8.133, 0.622, 2.262], [8.311, 2.985, 2.539], [10.679, 2.636, 2.986], [11.2, 7.971, 9.334], [9.513, 1.342, 10.578]]}}, "run_times": ["melt and quenches on learned NEPs in LAMMPS, and an anneal on PET-MAD-S 1.6, 6 runs (136 to 137 atoms): 5,673 to 8,978 s each on 4 vCPUs (AMD EPYC).", "r²SCAN+rVV10 relaxation in VASP, 6 runs (136 to 137 atoms): 681 to 2,514 s each on 16 vCPUs (AMD EPYC, Intel Xeon).", "r²SCAN response to a field in VASP, 4 runs (136 to 137 atoms): 801 to 1,603 s each on 16 vCPUs (AMD EPYC, Intel Xeon).", "r²SCAN response to a field in VASP (again, by damped steps, as the Born charges had missed their sum rule), 3 runs (136 to 137 atoms): 1,883 to 2,993 s each on 16 vCPUs (AMD EPYC).", "r²SCAN+rVV10 force constants in VASP, 4 runs (136 to 137 atoms): 667 to 1,133 s each on 16 vCPUs (AMD EPYC).", "r²SCAN+rVV10 elastic constants in VASP, 6 runs (136 to 137 atoms): 1,201 to 2,112 s each on 16 vCPUs (AMD EPYC, Intel Xeon).", "HSE06 levels in VASP, 4 runs (136 to 137 atoms): 94 to 193 s each on 16 vCPUs (AMD EPYC).", "r²SCAN optical spectrum in VASP, 4 runs (136 to 137 atoms): 443 to 972 s each on 16 vCPUs (AMD EPYC, Intel Xeon)."]}